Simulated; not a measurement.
{"formula": "GdB6", "space_group": "Pm-3m", "property": "the elastic constants, and the bulk, shear and Young's moduli", "method": {"name": "small strains, starting from the crystal as relaxed in RPBE", "program": "our DFT code", "run_in": "RPBE", "as_run": ["Our DFT code strained the relaxed crystal, in RPBE."], "in_general": "The cell is strained slightly along each independent direction, its atoms are relaxed, and the elastic constants are read from the stresses, in the ground state's own method and magnetic order. The moduli are Hill's means for a dense polycrystal at 0 K. They say how a perfect crystal gives at first, and nothing of when it yields or breaks. Our DFT code, VASP or ABINIT gives the forces and stresses, and our own scripts fit the constants to them. Outside our DFT code they also relax the atoms, and they correct VASP's stress for its cutoff."}, "notes": ["Our DFT code strained the relaxed crystal, in RPBE."], "caution": "Some of these results are doubtful; see the notes after them.", "structure": {"cell": {"a": 4.142}, "sites": [["Gd", "1a", 0, 0, 0], ["B", "6f", 0.1992, 0.5, 0.5]], "relaxed_in": "RPBE", "starting_structure": "a measured one from the Crystallography Open Database"}, "values": {"bulk_modulus_in_GPa": 161, "shear_modulus_in_GPa": 93, "Young's_modulus_in_GPa": 234}, "notes_on_the_results": {"notes": ["Elastic constants in GPa (atoms relaxed under strains of about 2%, averaged over magnetic domains): C₁₁ = 444, C₁₂ = 19.4, C₄₄ = 49.5.", "A polycrystal, by Hill's mean: bulk modulus 161 GPa, shear modulus 93.0 GPa, Young's modulus 234 GPa, Poisson's ratio 0.26. The crystal is so anisotropic that the mean is only a rough guide, since Reuss's and Voigt's bounds put the shear modulus between 71.4 and 115 GPa."]}, "run_times": {"this_calculation": ["Our DFT code, RPBE relaxation in a fixed cell for the elastic constants, 5 runs (14 atoms, 2,304 k-points, spin-polarised): from 56 s (3 steps) to 3.6 min (5 steps) on 16 vCPUs (AMD EPYC), summing to 11 min."]}}